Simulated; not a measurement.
{"material": "amorphous Zn₇₅In₂₅ oxide", "family": "amorphous oxide semiconductors", "design": {"base": "Zn", "second": "In", "second_percent": 25, "third": null, "third_percent": 0, "fourth": null, "fourth_percent": 0}, "nominal_atomic_percent": {"In": 11.76, "O": 52.94, "Zn": 35.29}, "method": "One cell of this glass, which learned potentials quenched from the melt and DFT then relaxed. One cell's values scatter about the glass's. Springs kept the hot anions from pairing. So fast a quench leaves more disorder than a real glass has, and the composition may really crystallise or unmix. VASP then calculated the cells in r²SCAN+rVV10 at one k-point, without spin. A cell counts as relaxed if no force is over 0.15 eV/Å. A learned potential proposes how the ions follow a strain or a field, and directions in which it slides are pinned. That can leave one cell's modulus a fifth too high. The moduli are Voigt's averages, an upper bound. Neighbours are counted within 1.32 times the cation's usual distance to its three nearest anions, and their means are over the cations. The mean bond length averages each kind of bond's median. The formation energy is from the elements' crystals and molecules, whose runs had their own cutoff and k-meshes, with no correction. The electrons' responses are plain r²SCAN's. The spectrum is of independent electrons on a finer mesh, with the empty bands raised by HSE06's shift. Tauc's line is fitted where α is 30,000 to 200,000 per cm, and no gap is given where it ends well below the cells' lowest transitions. The index is at 633 nm, from ε∞ in a finite field, with that spectrum's dispersion.", "check_against_measurements": {"summary": "Against measurements on dense films and bulk glasses of oxides and oxynitrides, this method's mean error, and its root-mean-square error in a change, were: density 1% low and 5% (45 cases); Young's modulus 18% low and 21% (29 cases); index 1% high and 3% (34 cases); dielectric constant κ 3% low and 37% (76 cases); Tauc gap 13% low and 23% (31 cases, and 1 with no value). Over amorphous materials of all sorts, they were 1% high and 2% for 50 bond lengths, and 1% high and 13% for 53 coordination numbers. No formation energy or thermal conductivity was compared.", "properties": {"density": {"bar": "met", "least_change_taken_as_resolved": "12%"}, "Young's modulus": {"bar": "missed, with an error in a change of 21% (23% among films), against a bar of 11% and 64% for predicting no change", "least_change_taken_as_resolved": "26%"}, "refractive index": {"bar": "missed, with an error in a change of 4.1% among films, against a bar of 3.5% and 19% for predicting no change", "least_change_taken_as_resolved": "7%"}, "dielectric constant κ": {"bar": "missed, with an error in a change of 37% (45% among films), against a bar of 15% and 90% for predicting no change", "least_change_taken_as_resolved": "57%"}, "mean bond length": {"bar": "missed, with an error in a change of 2.7% among films, against a bar of 2% and 22% for predicting no change", "least_change_taken_as_resolved": "4%"}, "mean coordination number": {"bar": "missed, with an error in a change of 13% (15% among films), against a bar of 10% and 69% for predicting no change", "least_change_taken_as_resolved": "17%"}}}, "atoms_in_the_cell": {"In": 12, "O": 54, "Zn": 36}, "density_g_per_cm3": 6.016, "youngs_modulus_gpa": 104.219, "mean_coordination": 4.542, "mean_bond_length_angstrom": 2.049, "formation_energy_ev_per_atom": -1.609, "bulk_modulus_gpa": 108.848, "shear_modulus_gpa": 38.876, "failures": [], "structure_from_the_learned_potential": {"cubic_cell_side_angstrom": 10.913, "positions_angstrom": {"In": [[4.033, 1.48, 4.965], [4.067, 6.756, 4.465], [6.232, 6.813, 7.008], [10.091, 2.204, 5.416], [2.948, 8.468, 10.608], [3.221, 4.957, 1.421], [8.882, 3.977, 2.851], [1.086, 2.883, 0.159], [5.789, 4.201, 4.005], [8.247, 10.067, 7.546], [6.467, 1.336, 2.526], [6.064, 9.378, 4.772]], "O": [[2.029, 8.834, 3.207], [6.451, 10.808, 6.636], [0.694, 10.741, 8.996], [7.683, 3.344, 9.949], [4.613, 4.163, 10.837], [5.166, 9.014, 0.113], [9.779, 8.559, 7.737], [4.465, 0.519, 2.192], [2.334, 6.726, 5.646], [7.694, 5.19, 4.172], [2.708, 4.605, 7.699], [4.681, 6.866, 8.457], [6.86, 3.381, 2.148], [2.525, 2.935, 1.739], [7.22, 10.588, 3.559], [4.934, 8.112, 6.012], [3.356, 1.103, 6.953], [8.247, 6.125, 7.106], [1.643, 9.617, 6.377], [10.8, 3.1, 9.304], [4.663, 5.51, 2.867], [9.454, 6.002, 2.222], [10.1, 3.565, 1.141], [5.398, 2.889, 7.798], [7.946, 0.646, 1.095], [4.162, 10.364, 4.83], [6.038, 2.115, 4.48], [9.153, 2.008, 3.562], [8.567, 0.767, 8.785], [0.575, 0.968, 1.135], [2.741, 10.513, 0.147], [3.77, 6.804, 0.555], [1.922, 1.398, 4.138], [3.986, 9.882, 8.494], [9.602, 6.17, 10.086], [10.601, 7.358, 4.684], [9.168, 0.218, 5.848], [6.622, 6.117, 0.138], [5.545, 1.114, 9.89], [8.263, 2.913, 6.458], [10.343, 4.271, 4.911], [2.515, 2.236, 9.559], [7.964, 8.341, 5.022], [1.382, 5.133, 0.218], [0.525, 1.912, 6.926], [5.319, 5.397, 5.766], [4.998, 8.242, 3.213], [9.839, 9.926, 2.616], [3.735, 3.514, 4.78], [7.582, 7.943, 1.909], [1.648, 5.154, 3.129], [1.782, 7.611, 8.91], [7.148, 8.366, 8.352], [0.751, 8.421, 0.39]], "Zn": [[8.394, 6.659, 0.68], [7.296, 3.044, 8.093], [9.441, 4.143, 10.229], [7.476, 1.331, 10.264], [0.605, 6.692, 10.222], [6.52, 4.186, 0.424], [0.718, 10.364, 10.881], [10.384, 1.316, 8.558], [4.898, 5.917, 10.054], [5.151, 0.761, 7.881], [9.803, 1.013, 2.039], [1.626, 0.602, 6.013], [3.637, 9.551, 6.605], [9.405, 7.516, 6.13], [2.813, 6.506, 7.631], [1.345, 8.386, 4.945], [4.695, 10.898, 0.277], [0.77, 5.702, 4.795], [3.707, 9.705, 3.012], [2.087, 3.339, 3.692], [2.634, 0.382, 8.985], [0.247, 5.292, 1.791], [4.378, 2.794, 9.541], [0.435, 8.846, 2.242], [4.195, 4.003, 6.685], [0.73, 9.046, 8.022], [1.512, 3.237, 8.087], [5.441, 8.733, 9.148], [7.39, 1.303, 5.608], [8.369, 7.036, 3.539], [8.633, 4.739, 5.838], [7.959, 9.746, 1.792], [5.603, 7.507, 1.444], [8.695, 7.192, 8.774], [2.416, 1.0, 2.082], [9.04, 9.963, 4.349]]}}, "structure_relaxed_by_dft": {"cubic_cell_side_angstrom": 10.825, "positions_angstrom": {"In": [[4.21, 1.878, 3.519], [3.614, 6.647, 4.205], [5.981, 7.058, 6.774], [10.235, 1.87, 5.224], [2.736, 8.318, 10.527], [3.391, 4.842, 1.328], [9.251, 4.047, 2.912], [1.173, 2.829, 0.162], [6.168, 4.565, 3.786], [8.039, 9.94, 7.32], [7.075, 1.682, 2.429], [5.546, 9.638, 4.722]], "O": [[1.826, 8.189, 3.362], [6.312, 0.049, 6.387], [0.713, 10.567, 9.102], [7.741, 3.126, 9.893], [4.748, 4.288, 10.63], [5.677, 9.283, 0.615], [9.501, 8.469, 7.929], [5.143, 1.603, 1.7], [2.152, 6.499, 5.731], [8.09, 5.237, 4.292], [2.916, 4.274, 7.707], [4.557, 6.575, 8.19], [7.29, 3.832, 2.016], [2.507, 2.785, 1.962], [6.954, 10.558, 3.464], [4.519, 8.325, 5.972], [3.416, 0.527, 7.13], [7.876, 6.077, 7.221], [1.556, 9.528, 6.434], [10.782, 3.002, 9.214], [4.807, 5.571, 2.669], [9.854, 6.361, 2.263], [10.307, 3.777, 1.157], [5.516, 2.963, 7.644], [8.082, 0.459, 1.005], [3.744, 10.795, 4.18], [6.157, 2.499, 4.273], [9.025, 1.948, 3.398], [8.458, 0.808, 8.491], [0.386, 0.963, 0.959], [2.823, 10.287, 1.094], [3.917, 6.901, 0.546], [1.165, 1.247, 4.059], [3.651, 9.51, 9.133], [9.528, 6.037, 10.041], [10.279, 7.182, 4.906], [9.03, 0.154, 5.682], [6.927, 6.187, 10.506], [5.662, 0.586, 9.578], [8.46, 2.815, 6.351], [10.744, 3.908, 4.492], [2.647, 2.177, 9.616], [7.598, 8.327, 5.32], [1.655, 5.045, 0.077], [0.681, 1.695, 6.849], [5.197, 5.512, 5.441], [4.69, 8.247, 3.296], [9.741, 9.57, 2.705], [3.355, 3.188, 4.815], [7.442, 7.657, 2.163], [1.984, 5.346, 3.079], [1.657, 7.419, 8.755], [6.829, 8.456, 8.314], [0.728, 8.217, 0.441]], "Zn": [[8.458, 6.602, 0.864], [7.451, 2.688, 8.032], [9.428, 4.054, 10.153], [7.466, 1.097, 10.154], [0.53, 6.481, 9.966], [6.636, 4.228, 0.219], [0.552, 10.102, 0.119], [10.349, 1.199, 8.427], [5.071, 6.174, 9.911], [5.172, 1.003, 7.684], [9.751, 0.61, 2.13], [2.121, 0.558, 5.673], [3.413, 9.3, 7.158], [9.133, 7.389, 6.388], [2.75, 6.232, 7.594], [1.141, 8.263, 5.146], [4.63, 0.204, 0.495], [0.701, 5.648, 4.761], [3.203, 9.414, 2.819], [1.727, 3.36, 3.768], [2.563, 0.411, 8.894], [0.596, 5.431, 1.675], [4.137, 3.351, 9.081], [0.159, 8.131, 2.369], [4.306, 3.924, 6.327], [0.542, 8.941, 8.001], [1.504, 3.064, 7.923], [5.645, 9.365, 9.494], [7.334, 1.417, 5.428], [8.498, 7.124, 3.74], [8.284, 4.636, 6.11], [7.318, 9.568, 1.692], [5.487, 7.492, 1.668], [8.113, 7.001, 9.008], [1.827, 0.817, 2.28], [8.653, 9.758, 4.257]]}}, "run_times": ["melt and quench on the learned potential PET-MAD-S 1.6 (with VASP's single points, to correct its pressure), 6 runs (102 atoms): 2,584 to 6,019 s each on 16 vCPUs (AMD EPYC).", "r²SCAN+rVV10 relaxation in VASP, 6 runs (102 atoms): 1,447 to 3,945 s each on 16 vCPUs (AMD EPYC, Intel Xeon).", "r²SCAN response to a field in VASP, 4 runs (102 atoms): 2,634 to 6,891 s each on 16 vCPUs (AMD EPYC, Intel Xeon).", "r²SCAN+rVV10 force constants in VASP, 4 runs (102 atoms): 2,207 to 4,348 s each on 16 vCPUs (AMD EPYC, Intel Xeon).", "r²SCAN+rVV10 elastic constants in VASP, 6 runs (102 atoms): 2,494 to 6,093 s each on 16 vCPUs (AMD EPYC, Intel Xeon).", "HSE06 levels in VASP, 4 runs (102 atoms): 207 to 515 s each on 16 vCPUs (AMD EPYC, Intel Xeon).", "r²SCAN optical spectrum in VASP, 4 runs (102 atoms): 1,797 to 3,166 s each on 16 vCPUs (AMD EPYC)."]}